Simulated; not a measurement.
{"formula": "Cs2NaFeH6", "space_group": "P-3m1", "property": "altermagnetism and spin splitting", "method": {"name": "r²SCAN", "program": "dft", "known_error": "Its classing of a given order agreed with a second analysis for all 137 antiferromagnets in our tests, so it is as sure as the calculated order and structure."}, "notes": ["These values belong to the calculated collinear order, which may well not be the real one, and another order would have others.", "The remaining notes are on the crystal's structure and ground state.", "r²SCAN can choose the wrong magnetic order, or give one to a crystal that really has none.", "r²SCAN puts the magnetic metals Cr, Fe and Co too low in energy beside many of their compounds, so this crystal's energy above the hull may be too high."], "caution": "The crystal's structure or ground state is in some doubt; see the notes after the results.", "values": {"is_altermagnet": false, "largest_spin_moment_within_a_sphere_μB": 0.89}, "structure": {"cell": {"a": 6.245, "c": 5.502}, "sites": [["Cs", "2d", "1/3", "2/3", 0.2948], ["Na", "1a", 0, 0, 0], ["Fe", "1b", 0, 0, 0.5], ["H", "6i", 0.1223, 0.8777, 0.6706]], "relaxed_in": "r²SCAN", "starting_structure": "a guess, made by putting other elements into another crystal's structure, and relaxing or resizing it with learned potentials"}, "ground_state": {"method": "r²SCAN", "program": "dft", "energy_above_hull_meV_per_atom": 1, "magnetic_order": "antiferromagnetic", "kind_of_order_is_decided_in_this_method": false}, "notes_on_the_results": {"notes": ["In the calculated order, spins are opposed in all of the Fe–Fe pairs at 5.50 Å and in 2/3 at 6.24 Å. The real crystal's pattern can be another.", "It isn't an altermagnet, since a translation takes one spin's atoms to the other's, which makes the two spins' bands the same at every k-point. None of the orders that were searched is one.", "The remaining notes are on the crystal's structure and ground state.", "The magnetic order is undecided, since the lowest states are too close to rank with confidence.", "In its magnetic order, a distortion strains the crystal by up to 0.3% and shifts atoms by up to 0.04 Å, which is averaged out in the structure that is given.", "Without a U, the gap in r²SCAN of a compound with moments on an open d shell can be several times too narrow."]}}